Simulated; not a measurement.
{"formula": "Cs2CdGeS4", "space_group": "Fddd", "property": "effective masses", "method": {"name": "r²SCAN+rVV10 without spin–orbit coupling or phonons, as the bare bands' conductivity masses, averaged over each edge's carriers at 300 K", "program": "The DFT code and BoltzTraP2 26.3.1", "known_error": "In our tests against HSE06 with spin–orbit coupling, r²SCAN's mean masses were 8% off for the electrons of 12 semiconductors and 13% off for the holes of nine, which were mostly too light."}, "notes": ["A carrier's mass is the harmonic mean over directions.", "The distance to the next band is the least at one k-point, among the states within 0.1 eV of the edge.", "Coordinates of k are in the reciprocal axes of the conventional cell.", "The remaining notes are on the crystal's structure and ground state.", "The gap in r²SCAN+rVV10 is typically 20 to 30% too narrow, by our tests."], "structure": {"origin_choice": 2, "cell": {"a": 6.219, "b": 13.384, "c": 24.472}, "sites": [["Cs", "16g", 0.125, 0.125, 0.3019], ["Cd", "8a", 0.125, 0.125, 0.125], ["Ge", "8b", 0.125, 0.125, 0.625], ["S", "32h", 0.0885, 0.2796, 0.8235]], "relaxed_in": "r²SCAN+rVV10", "starting_structure": "a calculated one from the Alexandria database"}, "values": {"electron_mass_mₑ": 0.91, "electron_masses_by_direction_mₑ": {"along c": 0.8, "along b": 0.88, "along a": 1.1}, "electron_density_of_states_mass_mₑ": 0.9, "effective_density_of_conduction_states_at_300_K_per_cm3": 2.1e+19, "conduction_bottom_at": "Γ", "distance_to_the_next_conduction_band_eV": 0.07, "hole_mass_mₑ": 1.7, "hole_masses_by_direction_mₑ": {"along a": 1.2, "along c": 1.4, "along b": 6.1}, "hole_density_of_states_mass_mₑ": 2.9, "effective_density_of_valence_states_at_300_K_per_cm3": 1.2e+20, "valence_top_at": "near k = (0.58, 0, 0)", "distance_to_the_next_valence_band_eV": 0.06}, "ground_state": {"method": "r²SCAN+rVV10", "program": "dft", "energy_above_hull_meV_per_atom": 43, "magnetic_order": "none"}, "run_times": {"this_property": ["r²SCAN+rVV10 single point with band energies, 5 runs (16 atoms, 20 k-points): from 11 s (bands at 37 k-points) to 42 s (bands at 320 k-points) on 16 vCPUs (Intel Xeon), summing to 2.3 min.", "r²SCAN+rVV10 single point with band energies (16 atoms, 20 k-points, bands at 1 k-point): 11 s on 4 vCPUs (Intel Xeon).", "BoltzTraP2, band interpolation and Boltzmann transport (16 atoms, 8 bands, 325 irreducible k-points): 5 s on 4 vCPUs (Intel Xeon).", "Together these used 38 vCPU-minutes."]}}